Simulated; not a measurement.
{"formula": "CuSiO3", "space_group": "Pmma", "property": "vacancy", "of": {"defect": "Cu vacancy", "charge": 0}, "method": {"name": "r²SCAN+rVV10 supercell, relaxed in a fixed cell", "program": "dft", "known_error": "In 25 pure metals the vacancy's energy was 0.3 eV from the measured one on average and up to 1.1 eV off, and five vacancies other than O's in compounds with a gap were 0.2 to 1.1 eV too low; no alloy or metallic compound was checked, and of magnetic compounds only two oxides, whose O vacancies were 0.3 and 0.9 eV too high."}, "notes": ["It is in an antiferromagnetic supercell of 120 atoms that repeats every 11.3 Å.", "In the compound the chemical potential of Cu is at most its element's, and wherever it is lower, the vacancy costs less by as much.", "Only the neutral defect was calculated, though in a crystal with a gap a charged one may cost less.", "The remaining notes are on the crystal's structure and ground state.", "A non-collinear magnetic order, of which none was calculated, may be lower.", "Without a U, the gap in r²SCAN+rVV10 of a compound with moments on an open d shell can be several times too narrow.", "r²SCAN+rVV10 can choose the wrong magnetic order, or give one to a crystal that really has none."], "caution": "Some of these results are doubtful; see the notes after them.", "structure": {"cell": {"a": 8.578, "b": 2.833, "c": 4.613}, "sites": [["Cu", "2a", 0, 0, 0], ["Si", "2f", 0.25, 0.5, 0.4125], ["O", "2e", 0.25, 0, 0.6014], ["O", "4j", 0.0937, 0.5, 0.2165]], "relaxed_in": "r²SCAN+rVV10", "starting_structure": "a calculated one from the Materials Project"}, "values": {"formation_energy_with_its_atom_put_in_its_element_eV": 3.62, "the_same_with_no_atom_moved_eV": 4.5, "element_as": "fcc Cu (space group Fm-3m)", "change_of_net_moment_muB": 1.0}, "ground_state": {"method": "r²SCAN+rVV10", "program": "dft", "energy_above_hull_meV_per_atom": 56, "magnetic_order": "antiferromagnetic"}, "notes_on_the_results": {"notes": ["Relaxing moves the nearest atoms: 4 O by 0.04 Å outwards.", "The crystal's gap in r²SCAN+rVV10 is 1.76 eV, and the vacancy leaves 4.0 empty states in it, about 0.5 eV above the valence band, and 1.0 empty states in it, about 1.3 eV above the valence band.", "Many real oxides, nitrides and halides trap a hole on one or two anions beside a cation's vacancy, and a functional without exact exchange tends to spread it. So such a vacancy's empty levels may lie much deeper in the gap, and nothing here shows that it is a shallow acceptor.", "A learned potential (PET-OMat) gave DFT its first guess, and found no other low minimum by pushing the atoms around this vacancy. Four further starting structures for DFT had a new bond between two of the vacancy's anions. Those gave no clearly lower form.", "The remaining notes are on the crystal's structure and ground state.", "An estimate puts this formula's other structure higher. It rests on a stored DFT result in the DFT code's r²SCAN, shifted by a fit to the scale of the DFT code's r²SCAN+rVV10. Only the shift depends on a structure that a learned potential relaxed."]}, "run_times": {"this_property": ["The learned potential PET-OMat, relaxations of a supercell with a vacancy (119 atoms, 1 defect position): 6.5 min on 16 vCPUs (AMD EPYC).", "r²SCAN+rVV10 relaxation in a fixed cell, 6 runs (6 k-points, spin-polarised): from 2.6 min (119 atoms, 8 steps) to 4.8 min (119 atoms, 11 steps) on 16 vCPUs (AMD EPYC), summing to 22 min.", "r²SCAN+rVV10 single point, 4 runs (spin-polarised): from 13 s (40 atoms, 18 k-points) to 2.5 min (119 atoms, 18 k-points) on 16 vCPUs (AMD EPYC), summing to 4.7 min.", "Together these used 8.9 vCPU-hours.", "Its runs, timed or not, include those on the perfect crystal, but not any shared ones behind its element's energy."]}}